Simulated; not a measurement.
{"formula": "Sr2RhTiO6", "space_group": "C2/m", "property": "orbital make-up of the electronic states", "method": {"name": "r²SCAN, with Löwdin's projections of the states", "program": "our DFT code", "known_error": "In our tests on 61 crystals, our DFT code and VASP agreed within 0.05 eV on a centre and 1 point on a share nine times in ten, but another choice of orbitals often changes a share by 10 to 60% of itself, and typically moves a centre by 0.1 eV, or by 0.3 for an early metal's d and 0.7 for a metal's p."}, "notes": ["Our DFT code projects the states on free atoms' orbitals, made orthogonal by Löwdin's method, and our own script averages over energy, so counts and shares are approximate.", "A shell's centre is the mean energy of the middle 80% of its filled states, over all its element's atoms, and its marks are the means around their 10% and 90% points. Its count includes its share of the bonds, so a formally empty shell has one too.", "What a shell has below the lowest energy that is counted, as in the 2s bands of N, O and F, is left out, so its count can be short.", "Energies are from the Fermi level, and states are counted down to −12 eV. A shell may have gaps between its marks, so its centre is a mean and needn't be a level. Weight in a distant band can pull a mark far out, and the centre too.", "Densities of states are of both spins, and are converged to about 5%, except beside narrow peaks and in dips. Those at the Fermi level are averaged over about 0.1 eV, so beside a steep edge they take in its tail.", "The rest of the states lies in shells that aren't named, such as most elements' outer s, or in no orbital, as between the atoms. Most metals' empty p shells aren't projected on, so their neighbours' counts and shares take in part of that weight.", "The empty d shell of Sr is projected on for the shares, and not for the counts.", "The d shell of Sr is wide enough to take in part of the neighbours' states, so its weight at the Fermi level can be too high.", "The remaining notes are on the crystal's structure and ground state.", "Without a U, r²SCAN can turn an insulating oxide or halide with moments into a metal.", "r²SCAN can give a metal moments that are too large, or that the real one lacks, and can choose the wrong order."], "caution": "The crystal's structure or ground state is in some doubt; see the notes after the results.", "structure": {"cell": {"a": 9.573, "b": 5.521, "c": 5.541, "beta": 125.37}, "sites": [["Sr", "4i", 0.2501, 0, 0.7507], ["Rh", "2a", 0, 0, 0], ["Ti", "2d", 0, 0.5, 0.5], ["O", "4i", 0.2523, 0, 0.2827], ["O", "8j", 0.0155, 0.252, 0.7633]], "relaxed_in": "r²SCAN", "starting_structure": "a calculated one, made by putting other elements into a structure from the Materials Project or the Crystallography Open Database and relaxing it with the learned potential PET-OMat"}, "values": {"filled_shells": {"Rh 4d": {"electrons_per_atom": 6.9, "centre_eV": -3.68, "lower_mark_eV": -6.3, "upper_mark_eV": -0.3}, "Ti 3d": {"electrons_per_atom": 2.1, "centre_eV": -4.25, "lower_mark_eV": -6.2, "upper_mark_eV": -1.9}, "O 2p": {"electrons_per_atom": 5.0, "centre_eV": -3.37, "lower_mark_eV": -5.8, "upper_mark_eV": -1.2}}, "states_at_the_fermi_level_per_eV_per_atom": 0.29, "mean_states_per_eV_per_atom_in_ranges_from_the_fermi_level": {"−1.5 to 0 eV": 0.42, "−0.3 to 0 eV": 0.44, "0 to 0.3 eV": 0.27, "0 to 1.5 eV": 0.067}, "shares_at_the_fermi_level_percent": {"Rh 4d": 51, "O 2p": 44, "Sr 4d": 3, "Ti 3d": 1, "the rest": 2}, "states_at_the_fermi_level_per_eV_per_atom_of_its_element": {"Sr 4d": 0.038, "Rh 4d": 1.49, "Ti 3d": 0.03, "O 2p": 0.22}}, "ground_state": {"method": "r²SCAN", "program": "our DFT code", "energy_above_hull_meV_per_atom": 0, "magnetic_order": "ferromagnetic"}, "notes_on_the_results": {"notes": ["Within 1.5 eV of the Fermi level the density of states, per eV and atom and averaged over about 0.1 eV, is highest (0.56) at the lower end of that range. Unaveraged, it is under 0.002, as in a gap or a very light band, from about +0.43 to +1.48 eV.", "The remaining notes are on the crystal's structure and ground state.", "The ground state leaves out spin–orbit coupling, which is strong on Rh, and can change or remove the moments, and with them the order and any gap."]}, "run_times": {"this_property": ["Our DFT code, r²SCAN single point with density of states, 2 runs (10 atoms, 8×8×8 k-mesh, 15×15×15 k-mesh for the density of states, spin-polarised): 84 s to 1.7 min each on 16 vCPUs (AMD EPYC).", "Of these, the runs added for the analysis of the shells (methods run: r²SCAN) used 22 vCPU-minutes.", "Of these, the runs added for the analysis of the Fermi level (methods run: r²SCAN) used 27 vCPU-minutes.", "A calculation may also rest on runs that weren't added for it."]}}